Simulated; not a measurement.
{"formula": "La2Ni3PdSb4", "space_group": "P-4m2", "property": "band gap", "method": {"name": "HSE06, without phonons or spin–orbit coupling, but for the values that name the coupling", "program": "dft", "known_error": "In our tests HSE06 closed several narrow gaps, of up to 0.3 eV, and an optical one of 0.75 eV. A zero can also be false where the real crystal has a lower symmetry."}, "values": {"band_gap_eV": 0.0, "band_gap_with_spin_orbit_eV": 0.0}, "structure": {"cell": {"a": 4.561, "c": 10.041}, "sites": [["La", "2g", 0, 0.5, 0.2446], ["Ni", "1a", 0, 0, 0], ["Ni", "2g", 0, 0.5, 0.6152], ["Pd", "1b", 0.5, 0.5, 0], ["Sb", "1c", 0.5, 0.5, 0.5], ["Sb", "1d", 0, 0, 0.5], ["Sb", "2g", 0, 0.5, 0.8661]], "relaxed_in": "r²SCAN", "starting_structure": "a calculated one from the Alexandria database"}, "ground_state": {"method": "r²SCAN", "program": "dft", "energy_above_hull_meV_per_atom": 11, "band_gap_eV": 0.0, "band_gap_with_spin_orbit_eV": 0.0, "magnetic_order": "none"}, "notes_on_the_results": {"notes": ["When HSE06 is made self-consistent with spin–orbit coupling, there is still no gap."]}, "run_times": {"this_property": ["HSE06 single point with band energies (10 atoms, 72 k-points, bands at 5 k-points): 40 s on 16 vCPUs (AMD EPYC).", "r²SCAN+SOC single point with band energies (10 atoms, 128 k-points, with a search for the band edges over many further k-points): 45 s on 16 vCPUs (AMD EPYC).", "HSE06+SOC single point with band energies (10 atoms, 72 k-points, bands at 2 k-points): 3.1 min on 32 vCPUs (AMD EPYC).", "Together these used 2.0 vCPU-hours."]}}